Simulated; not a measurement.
{"formula": "MgAl2S4", "space_group": "R-3m", "property": "large polarons", "method": {"name": "r²SCAN+rVV10, by Fröhlich's model and Feynman's solution of it, from the band masses, the Born charges and the vibrations at Γ, with the response to a field in r²SCAN", "program": "dft", "known_error": "In our tests on six simple semiconductors and halides, the electrons' coupling lay within 20% of the value that follows from measurements in five (listed by Devreese, arXiv:cond-mat/0004497) and was half of it in CuCl (whose measured phonon we took from memory), and holes, edges of d or f bands and compounds of Pb, Bi or Po weren't tested."}, "notes": ["Masses are in electron masses, at the polar phonons' energy from each band edge, and α is the Fröhlich coupling. The model leaves out short-range forces, which can trap a carrier whatever its α.", "Here k is in the reciprocal vectors of the cell that is given.", "The remaining notes are on the crystal's structure and ground state.", "The gap in r²SCAN+rVV10 is typically 20 to 30% too narrow, by our tests."], "structure": {"cell": {"a": 3.685, "c": 36.643}, "sites": [["Mg", "3a", 0, 0, 0], ["Al", "6c", 0, 0, 0.2369], ["S", "6c", 0, 0, 0.1224], ["S", "6c", 0, 0, 0.2957]], "relaxed_in": "r²SCAN+rVV10", "starting_structure": "a calculated one from the Materials Project"}, "values": {"electron_frohlich_coupling": 1.19, "electron_polaron_binding_meV": 59, "electron_polaron_mass_m_e": 0.64, "hole_frohlich_coupling": null, "hole_polaron_binding_meV": null, "hole_polaron_mass_m_e": null, "mean_longitudinal_polar_phonon_meV": 48}, "ground_state": {"method": "r²SCAN+rVV10", "program": "dft", "energy_above_hull_meV_per_atom": 38, "magnetic_order": "none"}, "notes_on_the_results": {"notes": ["ε∞ is 4.48 and ε₀ is 7.70, and 1/ε∞ − 1/ε₀, as a mean over directions, is 0.0916. The longitudinal polar modes that screen most lie between 37 and 72 meV.", "Electrons, at the zone-boundary point k = (0.5, 0, 0.5): the conductivity mass is 0.47, and α uses ⟨√m⟩² = 0.59. Summed over the polar modes, α is 1.19, and with a mean phonon of 48 meV the length √(ħ/2mω) is 11.5 Å. The polaron is bound by 58.5 meV, and its mass is 0.64. With the band's anisotropy, the coupling is taken to add to the polaron's mass as α = 1.58 would in a round band. By direction and band, the masses run from about 0.22 to 1.8 or more, so one mass stands for them only roughly.", "Holes, at Γ: their bands are flat in some direction, so they have no mass, and the model doesn't apply.", "The remaining notes are on the crystal's structure and ground state.", "The crystal lies 38 meV per atom above another structure of this formula, a measured one (COD 1536643) in space group Pnma."]}, "run_times": {"this_property": ["r²SCAN+rVV10 finite-difference Γ-point phonons with their ground state (7 atoms, 121 k-points): 17 s on 16 vCPUs (AMD EPYC).", "r²SCAN DFPT permittivity and Born charges with their ground state (7 atoms, 121 k-points, further k-points of its own for the field's response): 24 s on 4 vCPUs (AMD EPYC).", "r²SCAN+rVV10 single point with band energies, 2 runs (7 atoms, 100 k-points): 6 s (bands at 98 k-points) and 6 s (bands at 56 k-points) on 4 vCPUs (AMD EPYC).", "Together these used 6.9 vCPU-minutes."]}}